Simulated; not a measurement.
{"formula": "Ba5Ga", "space_group": "P4/mmm", "property": "relaxed structure and formation energy", "method": {"name": "r²SCAN", "program": "dft", "known_error": "On alloys and other crystals with few anions or none in our tests, it missed measured formation enthalpies by 0.05 eV per atom and volumes by 1.5% on average. Its competing phases and elements may have used any of our builds. Put on one zero, their energies agreed within 0.13 meV per atom in nine of ten, but about one magnetic run in fifty ended in another state."}, "notes": ["A learned potential took the relaxation's first steps, and DFT finished it. No distortion of lower symmetry was looked for, except any that an order of spins or orbitals brings, so the crystal may be unstable against one.", "The hull is built from a list of measured and predicted phases of these elements, in the same method. Most of those were relaxed by a learned potential and then loosely by DFT, which in a few left the potential's cell as it was.", "The states at the Fermi level are averaged over about 0.1 eV.", "A label such as Ba1 counts that element's sites, in the structure's order.", "The formation energy is relative to bcc Ba and α-Ga."], "caution": "Some of these results are doubtful; see the notes after them.", "structure": {"cell": {"a": 4.191, "c": 18.853}, "sites": [["Ba", "1a", 0, 0, 0], ["Ba", "2g", 0, 0, 0.3996], ["Ba", "2h", 0.5, 0.5, 0.1966], ["Ga", "1d", 0.5, 0.5, 0.5]], "relaxed_in": "r²SCAN", "before_relaxation": {"source": "a calculated one from the Alexandria database", "space_group": "P4/mmm", "cell": {"a": 4.247, "c": 17.74}, "sites": [["Ba", "1a", 0, 0, 0], ["Ba", "2g", 0, 0, 0.393], ["Ba", "2h", 0.5, 0.5, 0.1916], ["Ga", "1d", 0.5, 0.5, 0.5]]}}, "values": {"formation_energy_eV_per_atom": -0.161, "energy_above_hull_meV_per_atom": 7, "cohesive_energy_eV_per_atom": 2.33, "band_gap_eV": 0.0, "states_at_fermi_level_per_eV_per_atom": 0.45, "unenhanced_sommerfeld_coefficient_mJ_per_K2_per_mol_of_atoms": 1.05, "density_g_per_cm3": 3.79, "volume_Å3_per_atom": 55.19, "magnetic_order": "antiferromagnetic", "kind_of_order_is_decided_in_this_method": true, "net_moment_μB_per_formula_unit": 0.0, "dimensions_of_bonding": 3, "is_polar": false, "nearest_neighbours_Å": {"Ba–Ga": 3.52, "Ba–Ba": 3.78}, "neighbours": {"Ba1": "12 Ba (4 at 4.19 and 8 at 4.75 Å) [distorted cuboctahedron]", "Ba2": "4 Ga at 3.52 Å and 9 Ba (1 at 3.78, 4 at 4.19 and 4 at 4.84 Å)", "Ba3": "12 Ba (4 at 4.19, 4 at 4.75 and 4 at 4.84 Å) [distorted cuboctahedron]", "Ga": "8 Ba at 3.52 Å [cube]"}, "lowest_mixture_of_other_formulas": [{"formula": "Ba", "share_of_atoms": 0.643}, {"formula": "Ba8Ga7", "space_group": "P2_13", "share_of_atoms": 0.357, "formation_energy_eV_per_atom": -0.468, "structure_is_from": "the Materials Project"}], "energy_above_that_mixture_meV_per_atom": 7}, "notes_on_the_results": {"notes": ["Another structure of this formula, one from Alexandria in space group P4/mmm too, with much the same sites, lies 14 meV per atom above the crystal.", "DFT often gives a metal weak moments that the real one lacks, so this one's may not be real."]}, "run_times": {"relaxation_and_ground_state": ["The learned potential PET-MAD, first guess at the structure, which DFT may not use (6 atoms): 16 s on 4 vCPUs (AMD EPYC).", "r²SCAN single point, 10 runs: from 9 s (6 atoms, 98 k-points, light settings) to 44 s (12 atoms, 50 k-points, spin-polarised, light settings) on 4 vCPUs (AMD EPYC), summing to 4.8 min.", "r²SCAN single point (12 atoms, 64 k-points, spin-polarised, light settings): 20 s on 16 vCPUs (AMD EPYC).", "r²SCAN relaxation, 4 runs (spin-polarised): from 25 s (6 atoms, 288 k-points, 4 steps) to 33 s (12 atoms, 144 k-points, 3 steps) on 16 vCPUs (AMD EPYC), summing to 1.9 min.", "r²SCAN single point with band energies (12 atoms, 144 k-points, bands at 69 k-points, spin-polarised): 33 s on 16 vCPUs (AMD EPYC).", "Together these used 64 vCPU-minutes."]}}